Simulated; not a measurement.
{"material": "A free film of wurtzite (P6₃mc) ZnO with (11-20) faces, 10 layers of cations thick, at its crystal's own lattice, with 1 × (HCl taken up) on each face of the cell", "series": ["A free film of wurtzite (P6₃mc) ZnO with (11-20) faces, 10 layers of cations thick, at its crystal's own lattice, with both faces ended alike. What changes is the ending.", "A free film of a compound in the phase wurtzite (P6₃mc) with (11-20) faces, 10 layers of cations thick, at its crystal's own lattice, with 1 × (HCl taken up) on each face of the cell. What changes is the compound."], "method": "Plane-wave PAW DFT in VASP 6.6.1, with static nuclei and a 600 eV cutoff, on a neutral periodic film of Zn20O20Cl2H2 with 14 Å of vacuum and a dipole correction. It was cut from the crystal's r²SCAN+rVV10 structure (indexed on a cell of 3.231, 3.231 and 5.200 Å at 90.0°, 90.0° and 120.0°), with a face of 5.200 × 5.596 Å at 90.0°. Energies are on a 2×3 k-mesh that is shifted off Γ. Levels are on a 4×4 one with Γ, which can miss a band's edge, and so are HSE06's energies, as differences from r²SCAN+rVV10's. One-shot HSE06 is HSE06's energy and levels on r²SCAN+rVV10's orbitals, without self-consistency. There is no vibrational energy, substrate or electrode. The learned potential PET-MAD, with an electrostatic term of ours, relaxed 580 arrangements of a face on 2 cuts of the crystal, with the inside held, and then 35 whole films. With its steps, r²SCAN+rVV10 relaxed 4 structures, and this is the lowest that keeps the phase. The others ended +0.11, +0.20 and +0.22 eV from it. No larger cell was searched, and no other phase unless the film fell into it. Every atom was free, with no symmetry. The other functionals' values are single points on that structure and on its crystal's. By our own marks, a film keeps its phase if at most a twentieth of its middle layers' bonds break, as few are new, and as vectors they lie within 0.28 Å of the crystal's on average. A bond that moves by over 1.2 Å counts as broken.", "known_errors": ["We have no measured energy for this sort of ending.", "The crystals' ionisation energies in HSE06, one-shot or self-consistent, against 9 from photoemission on oxides and GaN: 7% off on average (our mark is 10%), and 3 are too large in size; the changes between them are 71% off (mark 50%), and 24 of 27 go the right way. This missed our marks.", "A search with twice the effort, from another seed, found a lower form, by over 0.02 J/m², in 3 of 34 films with an ending or moved ions that keep their phase. The largest gain was 0.09 J/m², or 8% of their mean surface energy.", "The records give the forms so found, but a film with no such start may have missed as much.", "With hydrogen on the faces, the levels depend on which of several nearly tied arrangements is lowest. In 33 of our first 94 watered films with several forms, those within 0.1 eV of each other differed by over 0.5 eV in the vacuum's step, and by up to 1.9 eV, or 30% of an ionisation energy.", "In PBEsol, Quantum ESPRESSO's energies for each area differ from VASP's by 1.1% on average, in 82 of our bare films.", "On average over the 27 of our bare ZnO films that had both, one-shot HSE06 differs from self-consistent HSE06 by 0.4% in the energy for each area, +0.32 eV (+5.0%) in the ionisation energy and +0.09 eV (+3.4%) in the gap."], "doubts": ["It was cut through a plane of cations, which left at least one face grooved or stepped, with its outer plane only partly filled. Its layers here are equal groups of cations in order of their heights as cut, and one may span two planes."], "thickness_at_the_crystal's_density_nm": 1.62, "r²SCAN+rVV10_phase": "Of the 48 bonds that its middle has as cut, it has broken 0, and it has made 0 new. As vectors they lie 0.03 Å from the crystal's. The coordination there is 4.0. So it keeps its phase.", "energies": {"about": "The film's energy over that of its crystal and the gases, for the area of its two faces, so it's their mean. The cell takes up 2 HCl, as free molecules at 0 K.", "surface_energy_J_per_m2": {"r²SCAN+rVV10": 0.187, "r²SCAN": 0.093, "PBEsol": 0.037, "LDA": 0.046, "one-shot HSE06": 0.033}, "the_compound's_usual_phase": "wurtzite (P6₃mc)", "the_film's_energy_over_that_phase's_crystal_and_the_gases_meV_per_cation": {"r²SCAN+rVV10": 33.9, "r²SCAN": 17.0, "PBEsol": 6.7, "LDA": 8.3, "one-shot HSE06": 5.9}, "coverage": "3.44 × (HCl taken up) per nm²", "energy_of_the_change_from_the_bare_film_eV": {"for": "each (HCl taken up)", "r²SCAN+rVV10": -2.112, "r²SCAN": -1.946, "PBEsol": -1.834, "LDA": -2.13, "one-shot HSE06": -1.829, "methods_agree_on_the_sign": "yes"}}, "r²SCAN+rVV10_stress": {"about": "The film's stress beyond its crystal's, as the mean of its two faces. It's positive where a face would shrink, and x is along the cell's first axis.", "surface_stress_N_per_m": {"xx": 0.2, "yy": -0.44, "xy": 0.0}}, "r²SCAN+rVV10_polarisation": {"cations'_mean_shift_against_the_anions_along_x_y_and_the_normal_A": {"in_the_crystal": [0.624, 0.0, 0.0], "in_the_film's_middle": [0.625, 0.0, 0.002]}, "about_that_shift": "The film's is the crystal's, plus the mean change in each middle cation's offset from the centre of the 5 anions that are its nearest in the unstrained crystal.", "that_shift_in_the_middle_along_the_crystal's_as_percent_of_it": 100}, "levels_eV": {"the_top's_vacuum_over_the_bottom's": {"r²SCAN+rVV10": -0.02, "r²SCAN": -0.02, "PBEsol": -0.02, "LDA": -0.02}, "about_the_edges": "Against the vacuum beside each face. The film's own edges are its last filled and first empty levels, wherever in the film they lie. The crystal's edges are those of the bulk, placed by the mean potential at the middle layers' cations, so they leave out surface states and confinement.", "the_film's_own_edges": {"r²SCAN+rVV10": {"top": {"ionisation_energy": 6.39, "electron_affinity": 4.85}, "bottom": {"ionisation_energy": 6.41, "electron_affinity": 4.87}, "gap": 1.54}, "one-shot HSE06": {"top": {"ionisation_energy": 7.45, "electron_affinity": 4.57}, "bottom": {"ionisation_energy": 7.47, "electron_affinity": 4.59}, "gap": 2.89}}, "the_crystal's_edges": {"r²SCAN+rVV10": {"top": {"ionisation_energy": 6.36, "electron_affinity": 5.17}, "bottom": {"ionisation_energy": 6.38, "electron_affinity": 5.19}, "gap": 1.19}, "one-shot HSE06": {"top": {"ionisation_energy": 7.42, "electron_affinity": 4.84}, "bottom": {"ionisation_energy": 7.44, "electron_affinity": 4.86}, "gap": 2.58}}, "change_in_the_crystal's_ionisation_energy_from_the_bare_film_as_the_faces'_mean": {"r²SCAN+rVV10": 0.12, "one-shot HSE06": 0.12, "methods_agree_on_the_sign": "yes"}}, "r²SCAN+rVV10_structure": {"about": "Coordinations are Hoppe's effective ones, with their weighted bond lengths. An anion's charge is Bader's, with its hydrogens'. A face's anions are those down to 1.2 Å under its outer layer of cations.", "space_group_within_0.05_A": "P1", "its_cut_leaves_two_like_faces": true, "the_crystal": {"coordination": 4.0, "bond_A": 1.969, "bader_charge_e": 1.27, "anions": ["2 O on 4 cations at 1.97 Å, -1.27 e"]}, "layers_of_cations_from_the_top": {"coordination": [3.5, 4.0, 4.0, 4.0, 4.0, 4.0, 4.0, 4.0, 4.0, 3.5], "bond_A": [1.985, 2.005, 1.968, 1.97, 1.968, 1.968, 1.97, 1.968, 2.005, 1.985], "bader_charge_e": [1.25, 1.25, 1.27, 1.27, 1.27, 1.27, 1.27, 1.27, 1.25, 1.25]}, "each_face's_anions_and_any_foreign_ones_inside": {"top": ["1 Cl on 2 cations at 2.32 Å, -0.60 e", "1 O on 3 cations at 1.91 Å, -1.25 e", "1 O on 4 cations at 1.96 Å, -1.26 e", "1 OH on 2 cations at 1.92 Å, -0.60 e"], "bottom": ["1 Cl on 2 cations at 2.32 Å, -0.60 e", "1 O on 3 cations at 1.91 Å, -1.25 e", "1 O on 4 cations at 1.96 Å, -1.26 e", "1 OH on 2 cations at 1.92 Å, -0.60 e"]}, "cell_A": [[5.2, 0.0, 0.0], [0.0, 5.596, 0.0], [0.0, 0.0, 31.1]], "fractional_positions": {"Cl": "0.3622 0.2993 0.7751; 0.8696 0.7015 0.2249", "O": "0.8322 0.6998 0.7566; 0.3767 0.8264 0.7080; 0.8715 0.1823 0.7071; 0.3777 0.3314 0.6565; 0.8793 0.6758 0.6559; 0.3811 0.8318 0.6040; 0.8790 0.1697 0.6035; 0.3820 0.3330 0.5521; 0.8826 0.6686 0.5517; 0.3837 0.8332 0.5002; 0.8837 0.1679 0.4998; 0.3848 0.3324 0.4482; 0.8844 0.6680 0.4479; 0.3836 0.8312 0.3965; 0.8853 0.1690 0.3960; 0.3851 0.3250 0.3441; 0.8836 0.6694 0.3435; 0.3782 0.8184 0.2929; 0.8832 0.1742 0.2920; 0.3394 0.3012 0.2434", "Zn": "0.9704 0.3939 0.7517; 0.0110 0.8522 0.7075; 0.4957 0.1468 0.7062; 0.4986 0.6669 0.6572; 0.9987 0.3448 0.6539; 0.4986 0.1651 0.6041; 0.0016 0.8362 0.6037; 0.5029 0.6664 0.5523; 0.0024 0.3356 0.5515; 0.5041 0.1663 0.5002; 0.0042 0.8348 0.4998; 0.5048 0.6653 0.4486; 0.0050 0.3346 0.4478; 0.5058 0.1646 0.3964; 0.0034 0.8357 0.3960; 0.5048 0.6560 0.3462; 0.0046 0.3339 0.3429; 0.0025 0.8540 0.2938; 0.5176 0.1484 0.2925; 0.4782 0.6068 0.2483", "H": "0.6496 0.7075 0.7491; 0.1567 0.2939 0.2509"}}, "notes_on_the_results": {"doubts": ["It lies on another cut of the crystal than the one that breaks the fewest bonds, on which it ended higher or left its phase. Like films may lie on either cut, and a difference between them can be mainly due to that.", "The bare film that its change counts from lies on another cut of the crystal, so that change includes rearranging the film from one cut to the other."]}, "run_times": ["a crystal's r²SCAN+rVV10 relaxation in VASP, with steps from PET-MAD (4 atoms): 283 s on 8 vCPUs (AMD EPYC).", "a search of the faces with the learned potential PET-MAD, 6 runs (40 to 44 atoms): 103 to 261 s each on 16 vCPUs (AMD EPYC, Intel Xeon).", "a film's r²SCAN+rVV10 relaxation in VASP, with steps from PET-MAD, 5 runs (40 to 44 atoms): 568 to 1,732 s each on 16 vCPUs (AMD EPYC).", "relaxations with the learned potential PET-MAD, 2 runs (44 atoms): 23 to 25 s each on 8 vCPUs (Intel Xeon).", "a film's single points in VASP, in r²SCAN+rVV10, r²SCAN, PBEsol and the LDA, with Bader's charges by critic2, 2 runs (40 to 44 atoms): 843 to 1,652 s each on 16 vCPUs (AMD EPYC, Intel Xeon).", "a film's one-shot HSE06 single point in VASP, after one in r²SCAN+rVV10 (44 atoms): 1,188 s on 32 vCPUs (AMD EPYC).", "a crystal's single points in VASP, in r²SCAN+rVV10, r²SCAN, PBEsol and the LDA, with Bader's charges by critic2, 2 runs (4 atoms): 226 to 258 s each on 8 vCPUs (AMD EPYC, Intel Xeon).", "a crystal's one-shot HSE06 single point in VASP, after one in r²SCAN+rVV10, 2 runs (4 atoms): 329 to 370 s each on 8 vCPUs (AMD EPYC, Intel Xeon).", "a film's one-shot HSE06 single point in VASP, after one in r²SCAN+rVV10 (40 atoms): 1,879 s on 16 vCPUs (AMD EPYC).", "a molecule's r²SCAN+rVV10 relaxation in VASP, and its single points in the other functionals (2 atoms): 239 s on 16 vCPUs (AMD EPYC)."]}